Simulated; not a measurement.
{"property": "how strain changes a point defect's energies", "host": "θ-phase CuAl2", "formula": "CuAl2", "defect": "Ag on a site of Cu", "symbol": "Ag_Cu", "method": "Plane-wave PAW DFT, in a supercell of 96 sites with 6×6×6 k-points, Methfessel–Paxton smearing of 0.2 eV and the defect's own symmetry, at 0 K and without vibrations, dispersion or spin–orbit coupling. It started on that site and was rattled and relaxed, and no other site was searched. PBEsol relaxed the atoms to 0.005 eV/Å without strain, and to 0.01 at each strain of the series. r²SCAN and RPBE each moved the atoms again, without strain. Each method has its own lattice and elastic constants, and its cutoff's middle is 390 eV in PBEsol, 450 eV in r²SCAN and 390 eV in RPBE. Each relaxed cell was searched for lower electronic states of that symmetry. A strained one starts from the unstrained structure and magnetic order, so another form may come lower under strain. Dipoles come from the stress less the perfect supercell's, averaged over the defect's own symmetry.", "known_error": "On about 4×4×4 k-points the main method (PBEsol, or RPBE in Fe, Co and Ni) missed 63 measured volumes of solutes and vacancies in elemental metals by just over 25% of their mean size on average, with every clear sign right, which narrowly fails a mark that was set beforehand. It was worst in iron and for both vacancies that were checked, whose contractions came out about twice the measured ones. No compound was checked. The series' departures from straight lines depend on the k-mesh, and are unsure.", "definitions": "Strain and stress are positive in tension. The conventional cell's a lies along x and its b in the plane of x and y, and tensors are listed as xx, yy, zz, yz, xz and xy. The elastic dipole is minus the formation energy's slope in the strain, with the atoms' chemical potentials fixed. The relaxation volume is that energy's slope in the pressure, where 1 Å³ is 6.24 meV/GPa. It's the crystal's change of volume at a fixed number of sites. An atom's listed neighbours are only its nearest, and may leave out bonds that are over about a tenth longer. Under biaxial strain the crystal is a film on the named plane with a free face, and under uniaxial stress a bar along the named direction with free sides, both by linear elasticity.", "notes": ["In this host the slopes under biaxial strain or uniaxial stress may depend on the k-mesh. In three of eight repeats on a finer k-mesh in non-cubic metals, a single defect's slope under biaxial strain or uniaxial stress moved by 12 to 17%, while its volume held."], "host_crystal": {"space_group": "I4/mcm", "a_b_c_Å": {"PBEsol": [5.999, 5.999, 4.818], "r²SCAN": [6.001, 6.001, 4.8], "RPBE": [6.107, 6.107, 4.913]}, "volume_per_atom_Å3": {"PBEsol": 14.45, "r²SCAN": 14.4, "RPBE": 15.27}, "bulk_modulus_GPa": {"PBEsol": 109, "r²SCAN": 114, "RPBE": 94}, "elastic_constants_in_PBEsol_GPa": {"C11": 186, "C12": 78, "C13": 65, "C33": 194, "C44": 33, "C66": 54}}, "structure_in_PBEsol": {"point_group_within_0.04_Å": "422", "in_words": "One Ag has 2 Cu at 2.47 Å and 8 Al at 2.65 Å, and lies on a site of Cu, which in the perfect crystal has 10 neighbours at a mean 2.53 Å.", "nearest_atoms_Å": ["Ag 0.00 0.00 0.00", "Cu 0.00 0.00 2.47", "Cu 0.00 0.00 -2.47", "Al 2.11 -0.98 1.26", "Al 2.11 0.98 -1.26", "Al 0.98 2.11 1.26", "Al -2.11 0.98 1.26", "Al -0.98 -2.11 1.26", "Al 0.98 -2.11 -1.26", "Al -0.98 2.11 -1.26", "Al -2.11 -0.98 -1.26"]}, "Bader_charges_and_volumes_in_PBEsol": "Ag -2.02 e and 24.0 Å³; the perfect host's Al +0.90 e and 11.9 Å³; the perfect host's Cu -1.81 e and 19.5 Å³", "elastic_dipole_eV": {"PBEsol": [5.3, 5.3, 6.9, 0.0, 0.0, 0.0], "r²SCAN": [5.8, 5.8, 7.6, 0.0, 0.0, 0.0], "RPBE": [4.9, 4.9, 6.5, 0.0, 0.0, 0.0]}, "relaxation_volume_Å3": {"PBEsol": 8.6, "r²SCAN": 9.0, "RPBE": 9.3}, "slopes_of_the_formation_energy": {"meV_per_%_of_biaxial_strain": {"(0 0 1)": {"PBEsol": -59, "r²SCAN": -64, "RPBE": -56}}, "meV_per_%_of_strain_under_uniaxial_stress": {"[1 0 0]": {"PBEsol": -19, "r²SCAN": -20, "RPBE": -18}}}, "agreement_of_the_methods": "Each of the defect's volumes and slopes has 3 methods. Of the 3 that aren't close to zero, they agree on every sign, and their range is a median 11% of the largest size.", "series_in_PBEsol": {"hydrostatic_pressure": {"volume_change_%": [-1.5, 0.0, 1.5], "pressure_GPa": [1.69, 0.0, -1.58], "defect": {"change_in_formation_energy_meV": [90, 0, -86], "mean_distance_from_Ag_to_its_2_nearest_Cu_Å": [2.458, 2.471, 2.484]}}, "biaxial_strain_on_(0 0 1)": {"strain_%": [-2.0, -1.0, 0.0, 1.0, 2.0], "stress_GPa": [-4.53, -2.26, 0.0, 2.13, 4.16], "volume_change_per_unit_strain": 1.33, "defect": {"change_in_formation_energy_meV": [130, 62, 0, -56, -106], "mean_distance_from_Ag_to_its_2_nearest_Cu_Å": [2.498, 2.485, 2.471, 2.456, 2.442]}}, "uniaxial_stress_along_[1 0 0]": {"strain_%": [-1.0, 0.0, 1.0], "stress_GPa": [-1.43, 0.0, 1.45], "volume_change_per_unit_strain": 0.44, "defect": {"change_in_formation_energy_meV": [20, 0, -19], "mean_distance_from_Ag_to_its_2_nearest_Cu_Å": [2.475, 2.471, 2.466]}}}, "run_times": ["PBEsol relaxation, in the DFT code (96 atoms): 25 s on 32 vCPUs (Intel Xeon).", "PBEsol relaxation and search for lower states of the perfect supercell, in the DFT code (96 atoms): 37 s on 32 vCPUs (AMD EPYC).", "PBEsol relaxation and search for lower states, in the DFT code (96 atoms): 210 s on 32 vCPUs (Intel Xeon).", "PBEsol relaxations and searches for lower states under strain of the perfect supercell, in the DFT code, 3 runs (96 atoms): 70 to 139 s each on 32 vCPUs (AMD EPYC).", "PBEsol relaxations and searches for lower states under strain, in the DFT code, 3 runs (96 atoms): 300 to 586 s each on 32 vCPUs (AMD EPYC, Intel Xeon).", "r²SCAN relaxation and search for lower states of the perfect supercell, in the DFT code (96 atoms): 51 s on 32 vCPUs (AMD EPYC).", "r²SCAN relaxation and search for lower states, in the DFT code (96 atoms): 227 s on 32 vCPUs (Intel Xeon).", "RPBE relaxation and search for lower states of the perfect supercell, in the DFT code (96 atoms): 33 s on 32 vCPUs (AMD EPYC).", "RPBE relaxation and search for lower states, in the DFT code (96 atoms): 128 s on 32 vCPUs (Intel Xeon)."]}